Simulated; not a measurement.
{"subject": "Diffusion of one W adatom on one layer of pseudomorphic Ru on Ir(111)", "series": ["Adatoms on one layer of pseudomorphic Ru on Ir(111), in which the adatom changes", "W adatoms on Ir(111), with a pseudomorphic cap beneath them, in which the cap changes"], "substrate": "The cell has Ir₄₈Ru₁₆ and one adatom, in 10.84 × 10.84 Å at 60°, and is 22.1 Å high. It was cut from the fcc crystal (a = 3.834 Å in r²SCAN+rVV10), with close-packed rows along x, and its lowest 32 atoms are held. The added element's arrangement is a chosen model, begun on the sites that continue the metal's own stacking, and wasn't compared with others, such as mixed, clustered or misfitted ones. The clean slab was relaxed in each semilocal method, also from one random shake, which found nothing lower by over 0.02 eV. No other reconstruction was tried, whatever the real face does.", "method": {"r²SCAN+rVV10": "Plane-wave PAW in the DFT code, with a cutoff of 570 eV (the middle of a smooth one), 3 × 3 k-points centred on Γ, Gaussian smearing of 0.15 eV extrapolated to zero, and a dipole correction. Sites and saddles were run without spin, unless a test of each found a lower magnetic state. Each site and saddle is converged to 0.03 eV/Å on DFT's own forces, and each saddle's DFT curvature along its path is negative or nearly zero, unless a doubt says otherwise. Forces had an SCF tolerance of 1e-6 eV an atom, which is looser than the default. Each energy had the default, and the program's search for lower electronic states.", "PBEsol": "Converged in the same way at its own lattice constant (-0.1%), with a cutoff of 420 eV. Its points began at r²SCAN+rVV10's, and it had no search of its own for other sites or paths.", "RPBE": "Converged in the same way at its own lattice constant (+1.4%), with a cutoff of 420 eV. Its points began at r²SCAN+rVV10's, and it had no search of its own for other sites or paths.", "search": "The learned potential PET-MAD-S v1.6.0 and then PET-OMAD-S v1.0.0, corrected to this case's 12 r²SCAN+rVV10 points, proposed the structures. From 6 unlike places it found 2 sites and traced 2 paths between sites, and 1 exchange with one surface atom, of which DFT followed the lowest if it came within about 0.6 eV of the hops. Every energy here is DFT's, but which sites a saddle joins, and the stability of each point in other directions, rest on that corrected potential. An exchange that DFT didn't follow can still end far below the adatom's lowest site.", "left_out": "The energies have no zero-point or thermal part, and no spin–orbit coupling. The cell is neutral, and the surface has no defects but those named."}, "known_errors": ["No measurement on a strained, capped, alloyed or partly covered metal was compared. Against 87 measured barriers on flat faces, mostly of metals, r²SCAN+rVV10's median error is 26% (0.08 eV), more often too high than too low, which misses our mark of 20%. Between cases that share an adatom or a substrate and differ by over 0.1 eV, it has the right order in 169 of 186 pairs, with a mean error of 47% of the mean difference. The measurements have errors too, and those of different laboratories sometimes differ severalfold. On the 67 that all three have, the median errors are 25% in r²SCAN+rVV10, 26% in PBEsol and 19% in RPBE.", "Against 26 measured adsorption energies of metal atoms, nearly all on metals, r²SCAN+rVV10's median error is 26% (0.53 eV; always guessing the measured median gives 15%), and it binds too strongly in 21. That misses our mark of 10%.", "A harder search from other starts, begun on another potential, was made for 24 random cases of this sort. It changed none of 31 barriers by over 0.03 eV, and 2 more had a value in only one of the searches. Rearranged structures are only met by chance, and it met one over 0.1 eV below the usual search's lowest in 1 of those cases. In one its lowest site was 1.6 eV (20%) higher.", "In 15 random cases on flat metals, two more layers with a finer k-mesh and more vacuum changed barriers by a mean of 0.01 eV (2% of their mean size) and at most 0.03 eV, and adsorption energies by a mean of 0.04 eV (1% or less of their mean size) and at most 0.14 eV. In 1 case the larger cell gave no barrier. In one more the two cells' lowest sites were unlike structures, 2.8 eV apart.", "In 11 random cases on flat metals, a wider cell changed barriers by a mean of 0.01 eV (3% of their mean size) and at most 0.07 eV, and adsorption energies by a mean of 0.04 eV (1% of their mean size) and at most 0.11 eV. In one more the two cells' lowest sites were unlike structures, 1.1 eV apart."], "meanings": "An adsorption energy is from the clean slab and the free atom, and is negative where the atom binds. A barrier for hopping is the highest saddle on the lowest route that was found from the adatom's lowest site to a copy of it, less that site's energy. A structure counts as rearranged, and not as a site, if an atom of the slab has left its place, or if the adatom lies over 2 Å below where it would touch the slab from above (by covalent radii).", "doubts": ["Some of these results are doubtful; see the notes after them."], "energies_eV": {"barrier for hopping, in the easiest direction": {"r²SCAN+rVV10": 0.647, "PBEsol": 0.639, "RPBE": 0.602}, "adsorption energy": {"r²SCAN+rVV10": -7.406, "PBEsol": -8.2, "RPBE": -6.817}}, "agreement_between_methods": ["The barrier for hopping spans 0.045 eV among these 3 methods, or 7% of their mean size.", "The adsorption energy spans 1.383 eV among these 3 methods, or 19% of their mean size.", "They agree on the sign of each energy that more than one of them gives."], "rates_per_second": {"about": "At 25, 100, 250 and 400 °C, for crossing one copy of that saddle from the site that its barrier counts from, by transition-state theory with no tunnelling or recrossing. Every method takes r²SCAN+rVV10's prefactors, which treat the adatom alone, on a held slab, as a quantum harmonic oscillator. The prefactors haven't been checked against measurements, and an error of 0.1 eV in a barrier changes a rate 49-fold at 25 °C and 5.6-fold at 400 °C.", "hopping, in the easiest direction": {"prefactor": "2.3e12, 2.3e12, 2.3e12, 2.3e12 (from vibrations of 2.9, 2.9 and 6.0 THz at the site, and 3.8 and 5.8 THz across the saddle)", "r²SCAN+rVV10": "2.7e1, 4.3e3, 1.4e6, 3.3e7", "PBEsol": "3.7e1, 5.5e3, 1.6e6, 3.8e7", "RPBE": "1.6e2, 1.7e4, 3.7e6, 7.3e7", "fastest_over_slowest": "5.8, 4.1, 2.7, 2.2"}}, "routes_in_r²SCAN+rVV10": {"barrier for hopping, in the easiest direction": "Routes of this height span the whole plane. On the corrected potential one of them has 2 moves, of 1.6 and 1.6 Å, and advances by (-2.7, 0.0) Å."}, "sites_and_saddles_in_r²SCAN+rVV10": {"lowest site": {"place": "an hcp hollow (above an atom of the second layer)", "nearest_neighbours_A": "3 Ru at 2.33", "height_over_the_clean_slab's_outermost_atom_A": 1.68, "most_displaced_atom_of_the_slab": "Ru, by 0.14 Å", "adatom's_Bader_charge_e": 0.53, "adatom's_Hirshfeld_moment_muB": 0.0, "change_in_the_work_function_eV": -0.71, "atoms_around_the_adatom_A": "W 0.00 0.00 0.00; Ru 1.46 0.84 -1.61; Ru -1.46 0.84 -1.61; Ru 0.00 -1.69 -1.61; Ru 0.00 3.15 -1.67; Ru 2.73 -1.58 -1.67; Ru -2.73 -1.58 -1.67; Ir 0.00 0.00 -3.81"}, "saddle of the hop": {"energy_over_the_lowest_site_eV": 0.647, "place": "0.2 Å from a bridge", "nearest_neighbours_A": "2 Ru at 2.25, 1 Ru at 2.66", "height_over_the_clean_slab's_outermost_atom_A": 1.68, "most_displaced_atom_of_the_slab": "Ru, by 0.20 Å", "adatom's_Bader_charge_e": 0.5, "adatom's_Hirshfeld_moment_muB": 0.0, "change_in_the_work_function_eV": -0.69, "adatom's_rough_share_of_the_motion_along_the_path": 0.89, "atoms_around_the_adatom_A": "W 0.00 0.00 0.00; Ru 0.64 1.41 -1.63; Ru -0.90 -1.26 -1.63; Ru 1.87 -1.08 -1.54; Ru -2.20 1.27 -1.61; Ru 0.54 -3.47 -1.66; Ru 3.27 1.27 -1.66; Ir -0.83 0.48 -3.79; Ru -3.57 -1.10 -1.68; Ru -0.83 3.64 -1.68"}, "other site 1": {"energy_over_the_lowest_site_eV": 0.454, "place": "an fcc hollow (above no atom of the second layer)", "nearest_neighbours_A": "3 Ru at 2.32", "height_over_the_clean_slab's_outermost_atom_A": 1.71, "most_displaced_atom_of_the_slab": "Ru, by 0.16 Å", "adatom's_Bader_charge_e": 0.55, "adatom's_Hirshfeld_moment_muB": 0.0, "change_in_the_work_function_eV": -0.67, "atoms_around_the_adatom_A": "W 0.00 0.00 0.00; Ru 0.00 1.68 -1.60; Ru 1.46 -0.84 -1.60; Ru -1.46 -0.84 -1.60; Ru -2.74 1.58 -1.70; Ru 2.74 1.58 -1.70; Ru 0.00 -3.16 -1.70; Ir 1.35 0.78 -3.83; Ir -1.35 0.78 -3.83; Ir 0.00 -1.56 -3.83"}}, "clean_surface": {"work_function_eV": {"r²SCAN+rVV10": 5.29, "PBEsol": 5.3, "RPBE": 4.98}, "top_layer's_d_band_centre_from_the_Fermi_level_eV": {"r²SCAN+rVV10": {"Ru": -1.53}}}, "free_atom": {"moment_muB": {"r²SCAN+rVV10": 6.0, "PBEsol": 6.0, "RPBE": 6.0}, "note": "Each is that method's lowest state, while the real atom has 4 unpaired electrons (by ASE's table)."}, "notes_on_the_results": {"doubts": ["For the lowest site and saddle of the hop, the program warned in r²SCAN+rVV10 that it couldn't rule out a lower magnetic state."]}, "run_times": ["r²SCAN+rVV10 relaxation of a bulk metal in the DFT code (1 atoms): 12 s on 8 vCPUs (AMD EPYC).", "r²SCAN+rVV10 relaxation of a clean slab (64 atoms): 967 s on 16 vCPUs (AMD EPYC).", "search for sites and paths on the learned potential PET-MAD-S v1.6.0 (65 atoms): 337 s on 8 vCPUs (AMD EPYC).", "r²SCAN+rVV10 single points that steer the search in the DFT code, 2 runs (65 atoms): 23 to 28 s each on one H100.", "search for sites and paths on the learned potential PET-OMAD-S v1.0.0, corrected to the DFT points so far, 3 runs (65 atoms): 53 to 110 s each on 8 vCPUs (AMD EPYC, Intel Xeon).", "r²SCAN+rVV10 points that settle a minimum, and its search for lower states, in the DFT code, 2 runs (65 atoms): 72 to 84 s each on one H100.", "r²SCAN+rVV10 points that settle a saddle, and its search for lower states, in the DFT code (65 atoms): 94 s on one H100.", "r²SCAN+rVV10 single point of a clean slab, with the search for lower states, in the DFT code (64 atoms): 1,285 s on 16 vCPUs (AMD EPYC).", "r²SCAN+rVV10 states of a free atom in the DFT code (1 atoms): 43 s on 8 vCPUs (AMD EPYC).", "r²SCAN+rVV10 single points for the adatom's vibrations in the DFT code, 2 runs (65 atoms): 25 to 26 s each on one H100.", "PBEsol relaxation of a bulk metal in the DFT code (1 atoms): 8 s on 8 vCPUs (AMD EPYC).", "PBEsol relaxation of a clean slab, 2 runs (64 atoms): 16 to 181 s each on 16 vCPUs (AMD EPYC).", "PBEsol single point of a clean slab, with the search for lower states, in the DFT code (64 atoms): 366 s on 16 vCPUs (AMD EPYC).", "PBEsol states of a free atom in the DFT code (1 atoms): 13 s on 8 vCPUs (AMD EPYC).", "PBEsol points that settle a minimum, and its search for lower states, in the DFT code (65 atoms): 27 s on one H100.", "PBEsol points that settle a saddle, and its search for lower states, in the DFT code (65 atoms): 30 s on one H100.", "RPBE relaxation of a bulk metal in the DFT code (1 atoms): 9 s on 8 vCPUs (AMD EPYC).", "RPBE relaxation of a clean slab, 2 runs (64 atoms): 21 to 223 s each on 16 vCPUs (AMD EPYC).", "RPBE single point of a clean slab, with the search for lower states, in the DFT code (64 atoms): 297 s on 16 vCPUs (AMD EPYC).", "RPBE states of a free atom in the DFT code (1 atoms): 13 s on 8 vCPUs (AMD EPYC).", "RPBE points that settle a minimum, and its search for lower states, in the DFT code (65 atoms): 27 s on one H100.", "RPBE points that settle a saddle, and its search for lower states, in the DFT code (65 atoms): 32 s on one H100."]}